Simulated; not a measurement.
{"formula": "BaSr5S6", "space_group": "C2/m", "property": "lattice thermal conductivity", "of": {"temperature_K": 600}, "method": {"name": "the phonons' Boltzmann equation with three-phonon, four-phonon and isotope scattering, and wave-like tunnelling between branches, on forces from r²SCAN+rVV10", "program": "The DFT code, phono3py 4.13 and FourPhonon 1.3, with our own scripts for the force constants", "known_error": "In our test of r²SCAN near 300 K on 44 crystals that are bonded in three dimensions, it lay typically 13% above single crystals' measured values and 50% above polycrystals', and one in ten was off by a factor of 2."}, "notes": ["Ba and Sr are ordered here on sites with like surroundings, over which a real sample may mix them at random. The conductivity is the ordered model's. Scattering by disorder is left out, so the disordered alloy's may be several times lower, above all where it mixes unlike masses.", "The conductivity is a mean over directions, for the perfect lattice as it is at 0 K, whether or not that survives to this temperature.", "The force constants were fitted to the forces in 118 randomly displaced supercells, with Born charges found by perturbation theory with r²SCAN.", "The strongest bonds set the cubic forces' share, which says little of a loosely held atom.", "The carriers' medians are weighted by the heat that each mode carries, and that of the free path needn't be the product of the other two. These medians follow whichever modes still carry the heat, so more scattering can raise them.", "Branches are counted from the lowest at each wavevector.", "The phonons' mesh has 810 wavevectors, and a listed mode's share of the heat is that of all its equivalent wavevectors together. The modes nearest Γ also stand for the longer waves that the mesh misses, so their shares, and those of the lowest frequencies, depend on the mesh.", "Tunnelling between branches is in the conductivity, and is left out of the shares of the heat and of the medians.", "This cell is nearly made up of copies of a smaller one, whose branches it folds together, so tunnelling's share isn't settled. In our test, on structures that a learned potential relaxed and with its forces, practically pure MgO, Si and AlN in cells of 16 to 64 atoms got 11 to 25% less conductivity than in their own cells, and up to 22% of it counted as tunnelling, against under 1%.", "An element's sites are numbered in the order in which the structure lists them.", "Wavevectors q are in the reciprocal axes of the conventional cell. After ≡ comes the shortest equivalent one.", "The remaining notes are on the crystal's structure and ground state.", "The gap in r²SCAN+rVV10 is typically 20 to 30% too narrow, by our tests."], "values": {"conductivity_W_per_m_K": 3.2, "conductivity_by_axis_W_per_m_K": {"a": 3.2, "b": 3.1, "c": 3.4}, "isotopically_pure_conductivity_W_per_m_K": 3.2, "conductivity_in_100_nm_grains_W_per_m_K": 2.1, "conductivity_by_axis_within_one_100_nm_grain_W_per_m_K": {"a": 2.1, "b": 2.0, "c": 2.2}, "frequency_below_which_heat_is_carried_in_100_nm_grains_cm-1": {"50%": 64, "90%": 138}, "percent_of_heat_by_the_lowest_three_branches_in_100_nm_grains": 64, "lattice_thermal_diffusivity_mm2_per_s": 2.2, "isochoric_heat_capacity_MJ_per_m3_K": 1.45, "heat_carriers": {"median_free_path_nm": 32, "median_speed_km_per_s": 2.5, "median_lifetime_ps": 12, "percent_of_heat_capacity_that_carries_half_the_heat": 0.94}, "frequency_below_which_heat_is_carried_cm-1": {"50%": 47, "90%": 128}, "percent_of_heat_by_frequency_cm-1": {"0 to 20": 15, "20 to 40": 29, "40 to 60": 19, "60 to 80": 13, "80 to 100": 6, "100 to 120": 6, "120 to 140": 6, "140 to 160": 4, "over 160": 2}, "percent_of_heat_by_branch": {"1": 39, "2": 17, "3": 21, "4": 1, "5": 1, "6": 1, "7 to 36": 20}, "modes_that_carry_the_most_heat": [{"branch": 3, "at": "q = (0, 0, 1/9)", "equivalent_wavevectors": 2, "frequency_cm-1": 25, "speed_km_per_s": 4.7, "lifetime_ps": 100, "percent_of_heat": 4.1}, {"branch": 1, "at": "q = (0, 1/5, 0)", "equivalent_wavevectors": 2, "frequency_cm-1": 13, "speed_km_per_s": 2.6, "lifetime_ps": 280, "percent_of_heat": 3.6}, {"branch": 3, "at": "q = (1/9, 0, 0)", "equivalent_wavevectors": 2, "frequency_cm-1": 25, "speed_km_per_s": 4.7, "lifetime_ps": 87, "percent_of_heat": 3.6}, {"branch": 1, "at": "q = (0, 1/5, 1/9)", "equivalent_wavevectors": 4, "frequency_cm-1": 19, "speed_km_per_s": 2.6, "lifetime_ps": 120, "percent_of_heat": 2.6}, {"branch": 1, "at": "q = (1/9, 1/5, 0)", "equivalent_wavevectors": 4, "frequency_cm-1": 19, "speed_km_per_s": 2.6, "lifetime_ps": 110, "percent_of_heat": 2.4}, {"branch": 1, "at": "q = (1/9, 0, −1/9)", "equivalent_wavevectors": 2, "frequency_cm-1": 16, "speed_km_per_s": 2.5, "lifetime_ps": 200, "percent_of_heat": 2.4}, {"branch": 2, "at": "q = (1/9, 0, −1/9)", "equivalent_wavevectors": 2, "frequency_cm-1": 16, "speed_km_per_s": 2.5, "lifetime_ps": 170, "percent_of_heat": 2.0}, {"branch": 1, "at": "q = (1/9, 1/5, 1/9)", "equivalent_wavevectors": 4, "frequency_cm-1": 26, "speed_km_per_s": 2.4, "lifetime_ps": 110, "percent_of_heat": 1.8}], "heat_capacity_weighted_anharmonic_linewidth_percent_of_frequency": 3.1, "that_linewidth_without_four_phonon_scattering_percent": 1.9, "cubic_forces_at_classical_thermal_displacements_percent_of_harmonic": 25, "four_phonon_percent_of_heat_carrying_phonons_scattering": 11, "tunnelling_percent_of_conductivity": null}, "structure": {"cell": {"a": 7.451, "b": 12.905, "c": 7.448, "beta": 109.5}, "sites": [["Ba", "2a", 0, 0, 0], ["Sr", "2d", 0, 0.5, 0.5], ["Sr", "4g", 0, 0.3331, 0], ["Sr", "4h", 0, 0.1661, 0.5], ["S", "4i", 0.2568, 0, 0.7447], ["S", "8j", 0.2441, 0.329, 0.7456]], "relaxed_in": "r²SCAN+rVV10", "starting_structure": "a calculated one from the Alexandria database"}, "ground_state": {"method": "r²SCAN+rVV10", "program": "dft", "energy_above_hull_meV_per_atom": 11, "magnetic_order": "none"}, "notes_on_the_results": {"notes": ["The conductivity would be 13% higher without four-phonon scattering, and unchanged in the relaxation-time approximation.", "Our own correction for the longest sound waves, which phono3py's mesh samples poorly, gives 11% of the conductivity.", "The grains' walls are taken to scatter every phonon. The conductivity in grains includes 0.26 W/(m K) of tunnelling, which was calculated again with the walls' scattering added to the modes' widths. The values by axis within one grain include tunnelling.", "Tunnelling isn't calculated again for the mean values without four-phonon scattering and with one isotope of each element, but is held at 0.26 W/(m K).", "By the fitted force constants, the lowest optical mode at Γ is 92 cm⁻¹, with 63% of its kinetic energy on Ba and 31% on Sr (22% on Sr2); and the lowest mode of the waves that double the cell, at the zone-boundary point q = (1, 0, 0) ≡ (0, 1, 0), is 61 cm⁻¹, with 47% of its kinetic energy on Ba, 37% on Sr (16% on Sr1 and 11% on Sr3) and 16% on S (12% on S1). A mode can be low because its atoms are heavy, so these shares needn't show which atom is held most loosely.", "A separate calculation of its harmonic spectrum, by frozen waves, found no imaginary mode at its own wavevectors."]}, "run_times": {"this_property": ["Drawing of randomly displaced supercells: 2 s on 4 vCPUs (AMD EPYC).", "r²SCAN+rVV10 single point, 122 runs: from 7 s (36 atoms, 6 k-points) to 29 s (60 atoms, 12 k-points) on 16 vCPUs, summing to 26 min.", "r²SCAN DFPT permittivity and Born charges with their ground state (12 atoms, 3×3×3 k-mesh, further k-points of its own for the field's response): 19 s on 16 vCPUs (AMD EPYC).", "phono3py and FourPhonon, phonon Boltzmann transport with three-phonon scattering and randomly sampled four-phonon processes, after a fit of force constants to given forces (12 atoms, 810 three-phonon q-points): 7.0 min on 16 vCPUs (AMD EPYC).", "Together these used 8.9 vCPU-hours."]}}